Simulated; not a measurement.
{"formula": "ZnO", "space_group": "P6_3mc", "property": "point defect", "of": {"defect": "V on Zn's site", "site": ["Zn", "2b", "1/3", "2/3", 0.8333]}, "method": {"name": "r²SCAN supercell at one k-point, searched from several starting structures in PBEsol, relaxed in VASP, given its energies by single points in our DFT code, corrected for its size, and set against HSE06's band edges", "program": "VASP 6.6.1 for the supercells' structures, with our DFT code for their energies, our DFT code for the band edges and the permittivity, and pydefect 0.10.1 for the correction", "known_error": "Twenty-nine levels of Ti to Cu, nearly all in tetrahedral semiconductors, were 0.2 eV from measured ones on average, but both in gaps of over 3.5 eV were 0.8 too high; formation energies were 0.5 eV off for Schottky and Frenkel pairs, nearly all in halides, and a like calculation of neutral oxygen vacancies was 0.8 eV off. All those tests but the oxygen vacancies' had VASP's energies for the supercells, and not our DFT code's. The cells weren't relaxed again in our DFT code, which would usually change the energies only slightly. A capture's relaxation and emission peak are more sensitive to that."}, "notes": ["The remaining notes are on the crystal's structure and ground state.", "A crystal with this formula and space group has been made, but this one began from another, predicted structure, and needn't have the same arrangement of atoms.", "The gap of an oxide of Zn, Cd, In or tetravalent Sn in r²SCAN is often half the real one."], "caution": "Some of these results are doubtful; see the notes after them.", "values": {"host_band_gap_eV": 2.44, "stable_charges": [3, 2, 1, 0], "further_charges_may_be_stable": true, "transition_levels": [{"charges": "+3/+2", "above_valence_band_eV": 1.13, "below_conduction_band_eV": 1.31}, {"charges": "+2/+1", "above_valence_band_eV": 1.7, "below_conduction_band_eV": 0.74}, {"charges": "+1/0", "above_valence_band_eV": null, "below_conduction_band_eV": null}], "formation_energy_with_fermi_level_at_valence_band_top_eV": {"+3": -4.63, "+2": -3.49, "+1": -1.79, "0": null}, "formation_energy_with_fermi_level_in_mid_gap_eV": -1.05, "growth_for_these_energies": {"favours_the_defect": "most", "chemical_potentials_from_elements_at_0_K_eV": {"V": -1.88, "Zn": 0.0}, "in_equilibrium_with": ["elemental Zn", "solid ZnV₂O₄ from the Materials Project"]}, "unpaired_electrons": {"+3": 0, "+2": 1, "+1": 2}, "capture_of_a_carrier": {"charge_before": 3, "captures": "electron", "zero_phonon_line_eV": 1.3, "relaxation_energy_eV": 0.91, "mean_phonon_energy_meV": 72, "huang_rhys_factor": 12.5, "classical_barrier_to_nonradiative_capture_eV": 0.04, "emission_peak_if_radiative_eV": null, "emission_width_at_300_K_eV": null}}, "structure": {"cell": {"a": 3.224, "c": 15.732}, "sites": [["Zn", "2a", 0, 0, 0], ["Zn", "2b", "1/3", "2/3", 0.1665], ["Zn", "2b", "1/3", "2/3", 0.8333], ["O", "2a", 0, 0, 0.1252], ["O", "2b", "1/3", "2/3", 0.292], ["O", "2b", "1/3", "2/3", 0.9588]], "relaxed_in": "r²SCAN", "starting_structure": "a calculated one from the Open Quantum Materials Database"}, "ground_state": {"method": "r²SCAN", "program": "our DFT code", "energy_above_hull_meV_per_atom": 6, "magnetic_order": "none"}, "notes_on_the_results": {"notes": ["Charges from +3 to −3 were calculated, in a supercell of 108 atoms whose images lie 9.7 Å apart. There, at one mean-value k-point, away from Γ, VASP relaxed 39 defect structures with PBEsol, and then, with r²SCAN, the best at each charge that the defect held. A relaxation stops, often at its first step in the second functional, once it is predicted to gain under 4 meV more in the first or 8 meV in the second, and that gain is counted. One that runs out of steps may have up to 50 meV left. The size correction (after Kumagai and Oba) uses a static permittivity of 9.1 to 9.4 by axis. Of the two sites on which it settled, it is on the one that is lowest at a charge of +3, by 0.04 eV in PBEsol. Its other charges were started only there, and on another site its levels may differ.", "Aligned by the mean electrostatic potential, HSE06's valence-band top lies 0.91 eV below r²SCAN's, and its conduction-band bottom 0.37 eV above r²SCAN's, whose gap is 1.16 eV with the supercell's settings. Unless it is said below, a deep level stays put while those edges move, so its depth changes by that edge's shift.", "The formation energies and levels are from single points in our DFT code with r²SCAN, at the same k-point, on the structures that VASP relaxed: the perfect cell's and the defect's at charges of +3, +2, +1 and −1. The elements' energies are our DFT code's too, as the chemical potentials are. The structures, the spins, the orbitals that decide which states count, the band masses and the relaxation that follows a capture are VASP's. So are r²SCAN's own gap and band edges above. Any other structure's energy is VASP's, plus the two codes' difference at the nearest of those charges.", "The level (+1/0) isn't given: a further electron may well be held like the one before it, but this method can't show how deeply. It isn't known whether the defect can turn negative.", "At a charge of +3, it has 4 O at 1.74 Å, where Zn had 4 O at 1.97 Å. At a charge of +2, with one unpaired electron and 94% of the atoms' spin on one V, it has 4 O at 1.82 Å, where Zn had 4 O at 1.97 Å. At a charge of +1, with two unpaired electrons and 97% of the atoms' spin on one V, it has 4 O at 1.92 Å, where Zn had 4 O at 1.97 Å.", "At a charge of +3 the defect can capture an electron from the conduction-band bottom, which frees 1.30 eV. The atoms then move, by 2.2 amu^½ Å in mass-weighted distance, and give 0.91 eV to phonons, so the emission peaks at 0.40 eV. Of that relaxation, 0.13 eV is the correction for the cell's size, mostly for the ions' polarisation beyond it. The motion and its forces are only those within the cell. By the forces that set off that motion, the phonons' mean energy is 72 meV, and so the Huang–Rhys factor is 13. That makes the band 0.60 eV wide at half its height in the cold, and 0.64 eV at 300 K. The two states' parabolas cross 0.04 eV up, which is the classical barrier to capture without light. Any error in HSE06's gap passes into these energies. Stiff modes rule the phonons' mean energy, so the Huang–Rhys factor is a lower bound. This isn't the light of a transition within V's own d or f shells, which wasn't calculated. By these energies so much of what the capture frees goes to phonons that it would hardly give light, so its peak and width are only for information. In our tests in GaN, this method's emission peaks were 0.15 to 0.9 eV too low.", "At a charge of +1 and −1 at least one starting structure didn't settle, or rearranged the whole cell, and is left out. It didn't settle on every site, so a lower one may have been missed. Where V has a partly filled d or f shell, its levels are less sure, since r²SCAN misplaces such a shell.", "These further numbers aren't settled. A state at a charge of 0 isn't counted, since some of the charge is in a band. If it is counted, then by r²SCAN's own states, at +3, +2, +1, 0, −1 and −2, (+1/0) lies 0.83 eV inside the conduction band. A carrier in a wide orbital is counted from its band edge there, and moves with it from r²SCAN to HSE06. The energy of so spread an electron depends on the cell. At its one k-point, the perfect crystal's lowest empty level lies 1.07 eV above the conduction-band bottom.", "These numbers aren't settled, and are only for information. With the Fermi level at the valence-band top, the formation energy came out at 0.62 eV or less at a charge of 0 and 7.04 eV at −1. A bound isn't a run's energy, but that of the next charge with a weakly bound carrier added.", "O₂ is taken as no richer than at 1000 K and 1 bar, and all else is at 0 K. With the Fermi level less than 1.79 eV above the valence-band top its energy is below zero, so it would form until it had pushed the Fermi level back.", "The size correction reaches 1.6 eV, so the energy at a charge of +3 is less sure. Only the nearest neighbours are listed, so longer bonds may be left out. HSE06 often makes so wide a gap too narrow, by a few tenths of an eV or, in the widest, by over 2 eV, so levels may lie further from one edge or both than is given, and one just inside the true gap may be missed. The edges' error also passes into the formation energies of charged states, and of those with a shallow or localised carrier.", "The remaining notes are on the crystal's structure and ground state.", "The crystal lies 6 meV per atom above another structure of this formula, a measured one (COD 2300450) in space group P6_3mc too but with its atoms arranged differently."]}, "run_times": {"this_property": ["Our DFT code, r²SCAN single point (12 atoms, 98 k-points): 8 s on 4 vCPUs (AMD EPYC).", "Our DFT code, HSE06 single point (12 atoms, 162 k-points): 40 s on 16 vCPUs (AMD EPYC).", "Our DFT code, r²SCAN single point with band energies (12 atoms, 162 k-points, bands at 4 k-points): 9 s on 4 vCPUs (AMD EPYC).", "Our DFT code, r²SCAN DFPT Γ-point phonons, permittivity and Born charges with their ground state (12 atoms, 200 k-points, 675-point k-mesh for the density and further k-points of its own for the field's response): 90 s on 16 vCPUs (AMD EPYC).", "pydefect, finite-size charge corrections, 38 runs: 2 to 4 s each on 4 vCPUs, summing to 1.7 min.", "Our DFT code, r²SCAN single point, 5 runs (108 atoms, 1 k-point): from 36 s (charged cell) to 76 s (spin-polarised, charged cell) on 4 vCPUs (Intel Xeon), summing to 4.5 min.", "Its runs, timed or not, include those on the perfect crystal, and any on an element, but not those behind its hull of competing phases."]}}